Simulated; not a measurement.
{"formula": "Ag2ZnGeS4", "space_group": "I-4", "property": "point defect", "of": {"defect": "Zn on Ag's site", "site": ["Ag", "2a", 0, 0, 0]}, "method": {"name": "r²SCAN supercell at one k-point, searched from several starting structures in PBEsol, corrected for its size, and set against HSE06's band edges", "program": "VASP 6.6.1, with our DFT code for the band edges and the permittivity, and pydefect 0.10.1 for the correction", "known_error": "This sort of defect wasn't checked systematically, but donors' levels deeper than 0.1 eV were 0.4 eV from measured ones on average, and anion vacancies' 0.6 eV; formation energies were 0.5 eV off for Schottky and Frenkel pairs, nearly all in halides, and a like calculation of neutral oxygen vacancies was 0.8 eV off."}, "notes": ["Only the nearest neighbours are listed, so longer bonds may be left out.", "The remaining notes are on the crystal's structure and ground state.", "r²SCAN puts Cu's and Ag's filled d levels too high, so such a compound's gap is typically 0.6 to 1.1 eV too narrow, and can close."], "caution": "Some of these results are doubtful; see the notes after them.", "structure": {"cell": {"a": 5.743, "c": 10.414}, "sites": [["Ag", "2a", 0, 0, 0], ["Ag", "2c", 0, 0.5, 0.25], ["Zn", "2b", 0, 0, 0.5], ["Ge", "2d", 0, 0.5, 0.75], ["S", "8g", 0.2101, 0.2598, 0.6275]], "relaxed_in": "r²SCAN", "starting_structure": "a calculated one from the Materials Project"}, "values": {"host_band_gap_eV": 2.16, "stable_charges": [1, 0], "further_charges_may_be_stable": true, "transition_levels": [{"charges": "+1/0", "above_valence_band_eV": null, "below_conduction_band_eV": null}], "formation_energy_with_fermi_level_at_valence_band_top_eV": {"+1": -0.69, "0": null, "-1": 3.49, "-2": 6.03, "-3": 8.38}, "formation_energy_with_fermi_level_in_mid_gap_eV": 0.39, "growth_for_these_energies": {"favours_the_defect": "most", "chemical_potentials_from_elements_at_0_K_eV": {"Zn": -1.36, "Ag": -0.06}, "in_equilibrium_with": ["elemental Ge", "solid ZnS from the Materials Project", "solid GeS₂ from the Materials Project"]}, "opposite_growth": {"chemical_potentials_from_elements_at_0_K_eV": {"Zn": -2.08, "Ag": -0.26}, "in_equilibrium_with": ["elemental S", "solid Ag₂GeS₃ from our own calculations", "solid Ag₈GeS₆ from the Materials Project"], "adds_to_formation_energy_eV": 0.51}, "unpaired_electrons": {"+1": 0, "0": 1}}, "ground_state": {"method": "r²SCAN", "program": "our DFT code", "energy_above_hull_meV_per_atom": 0, "magnetic_order": "none"}, "notes_on_the_results": {"notes": ["Charges from +1 to −3 were calculated, in a supercell of 48 atoms whose images lie 10.5 Å apart. There, at one mean-value k-point, away from Γ, VASP relaxed 21 defect structures with PBEsol, and then, with r²SCAN, the best at each charge that the defect held. A relaxation stops, often at its first step in the second functional, once it is predicted to gain under 4 meV more in the first or 8 meV in the second, and that gain is counted. One that runs out of steps may have up to 50 meV left. The size correction (after Kumagai and Oba) uses a static permittivity of 9.1 to 9.2 by axis. Of two sites it is on the one that is lowest at a charge of +1, by 0.19 eV in PBEsol. Its other charges were started only there, and on another site its levels may differ.", "Aligned by the mean electrostatic potential, HSE06's valence-band top lies 0.48 eV below r²SCAN's, and its conduction-band bottom 0.22 eV above r²SCAN's, whose gap is 1.45 eV with the supercell's settings. Unless it is said below, a deep level stays put while those edges move, so its depth changes by that edge's shift.", "It isn't known whether the defect can turn negative.", "At a charge of +1, it has 4 S at 2.38 Å, where Ag had 4 S at 2.54 Å. At a charge of 0 the defect has the localised electron. 26% of its orbital is on one Ge, with 49% in all on four S nearby. The Ge's 4 bonds to S, of 2.23 to 2.29 Å, lengthen by between 0.10 and 0.21 Å.", "At a charge of −1 it or the atoms near it can rearrange, but the best such structure that was found misses being stable by 0.03 eV where it comes nearest: it has 4 S at 2.24 to 2.43 Å, where Ag had 4 S at 2.54 Å, and lies 0.3 Å off the site, and one S atom has moved 0.7 Å off its site.", "The following capture's numbers are only for information, and aren't settled, since the energy of one of its two charges isn't. At a charge of 0 the defect can capture a hole from the valence-band top, which frees 2.00 eV. The atoms then move, by 3.4 amu^½ Å in mass-weighted distance, and give 0.60 eV to phonons, so the emission peaks at 1.39 eV. Of that relaxation, 0.07 eV is the correction for the cell's size, mostly for the ions' polarisation beyond it. The motion and its forces are only those within the cell. By the forces that set off that motion, the phonons' mean energy is 32 meV, and so the Huang–Rhys factor is 19. That makes the band 0.33 eV wide at half its height in the cold, and 0.44 eV at 300 K. The two states' parabolas cross 0.80 eV up, which is the classical barrier to capture without light. Any error in HSE06's gap passes into these energies.", "At a charge of −3 at least one starting structure didn't settle, or rearranged the whole cell, and is left out.", "At a charge of 0 the electron is loosely trapped. In our tests such ones came out up to 1.1 eV deeper than in HSE06, so that charge's energy and levels aren't settled.", "These numbers aren't settled, and are only for information. With the Fermi level at the valence-band top, the formation energy came out at 1.30 eV at a charge of 0. A localised carrier's energy is from an orbital of the distorted cell without it, and moves with its band edge from r²SCAN to HSE06. Counted from the valence-band top, the runs put the level (+1/0) at 2.00 eV.", "With the Fermi level less than 0.69 eV above the valence-band top its energy is below zero, so it would form until it had pushed the Fermi level back."]}, "run_times": {"this_property": ["Our DFT code, r²SCAN single point (8 atoms, 4×4×4 k-mesh): 9 s on 4 vCPUs (Intel Xeon Platinum 8375C).", "Our DFT code, HSE06 single point with band energies (8 atoms, 5×5×5 k-mesh, bands at 2 k-points): 73 s on 16 vCPUs (AMD EPYC).", "Our DFT code, r²SCAN single point with band energies (8 atoms, 5×5×5 k-mesh, bands at 4 k-points): 8 s on 4 vCPUs (AMD EPYC).", "Our DFT code, r²SCAN DFPT Γ-point phonons, permittivity and Born charges with their ground state (8 atoms, 128 k-points, further k-points of its own for the field's response): 2.9 min on 4 vCPUs (Intel Xeon Platinum 8375C).", "pydefect, finite-size charge corrections, 27 runs: 2 to 3 s each on 4 vCPUs, summing to 55 s.", "Its runs, timed or not, include those on the perfect crystal, and any on an element, but not those behind its hull of competing phases."]}}